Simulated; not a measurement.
{"formula": "AgPdInF6", "space_group": "P4_2nm", "property": "Bader charges", "method": {"name": "r²SCAN, with Bader's analysis of the density", "program": "our DFT code", "known_error": "In our tests on over 100 crystals, our DFT code's and VASP's mean charges of an element differed by 0.01 e in the median, and by about 0.3 e at most, in perchlorates, where our DFT code's match a calculation with all the electrons."}, "notes": ["A Bader charge is not an oxidation state: in a salt it's usually smaller, and in an alloy it also counts how the atoms share the space.", "Our own script averages the atoms' charges, and gives any maximum of the density on a bond between two like atoms of a non-metal or metalloid to those atoms.", "The remaining notes are on the crystal's structure and ground state.", "r²SCAN can choose the wrong magnetic order, or give one to a crystal that really has none."], "caution": "The crystal's structure or ground state is in some doubt; see the notes after the results.", "structure": {"cell": {"a": 5.144, "c": 10.277}, "sites": [["Ag", "2a", 0, 0, 0], ["Pd", "2a", 0, 0, 0.331], ["In", "2a", 0, 0, 0.6668], ["F", "4c", 0.1777, 0.1777, 0.5052], ["F", "4c", 0.2021, 0.2021, 0.8112], ["F", "4c", 0.2142, 0.2142, 0.1801]], "relaxed_in": "r²SCAN", "starting_structure": "a calculated one from the Alexandria database"}, "values": {"mean_charges_e": {"Ag": 0.83, "Pd": 1.35, "In": 2.2, "F": -0.73}, "mean_basin_volumes_Å3": {"Ag": 19.3, "Pd": 15.5, "In": 11.5, "F": 14.9}}, "ground_state": {"method": "r²SCAN", "program": "our DFT code", "energy_above_hull_meV_per_atom": 41, "magnetic_order": "antiferromagnetic"}, "notes_on_the_results": {"notes": ["The remaining notes are on the crystal's structure and ground state.", "Without a U, the gap in r²SCAN of a compound with moments on an open d shell can be several times too narrow."]}, "run_times": {"this_property": ["Our DFT code, r²SCAN single point with Bader charges (36 atoms, 72 k-points, spin-polarised): 76 s on 16 vCPUs (AMD EPYC)."]}}